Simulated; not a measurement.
{"formula": "Ag3PS4", "space_group": "Pmn2_1", "property": "point defect", "of": {"defect": "Ce on Ag's site", "site": ["Ag", "2a", 0, 0.1469, 0]}, "method": {"name": "r²SCAN supercell at one k-point, searched from several starting structures in PBEsol, corrected for its size, and set against HSE06's band edges", "program": "VASP 6.6.1, with our DFT code for the band edges and the permittivity, and pydefect 0.10.1 for the correction", "known_error": "Levels of a 4f shell weren't checked against measurement, but in r²SCAN Eu's lay 1.1 and 2.9 eV nearer the valence band, in two crystals, than an empirical model of spectra puts them; formation energies were 0.5 eV off for Schottky and Frenkel pairs, nearly all in halides, and a like calculation of neutral oxygen vacancies was 0.8 eV off."}, "notes": ["Each charge's spin was chosen in PBEsol, at a k-point that splits degenerate levels, so a higher one may be the true one. Places off the site weren't searched at a charge of +3, and so small an ion may lie lower at one. Only the nearest neighbours are listed, so longer bonds may be left out.", "The remaining notes are on the crystal's structure and ground state.", "r²SCAN puts Cu's and Ag's filled d levels too high, so such a compound's gap is typically 0.6 to 1.1 eV too narrow, and can close."], "caution": "Some of these results are doubtful; see the notes after them.", "values": {"stable_charges": null, "transition_levels": null, "formation_energy_with_fermi_level_at_valence_band_top_eV": null, "formation_energy_with_fermi_level_in_mid_gap_eV": null}, "structure": {"cell": {"a": 7.64, "b": 6.902, "c": 6.518}, "sites": [["Ag", "2a", 0, 0.1469, 0], ["Ag", "4b", 0.2245, 0.3006, 0.4476], ["P", "2a", 0, 0.806, 0.4711], ["S", "2a", 0, 0.0776, 0.6022], ["S", "2a", 0, 0.8084, 0.157], ["S", "4b", 0.2202, 0.6577, 0.5694]], "relaxed_in": "r²SCAN", "starting_structure": "a measured one from the Crystallography Open Database"}, "ground_state": {"method": "r²SCAN", "program": "our DFT code", "energy_above_hull_meV_per_atom": 0, "magnetic_order": "none"}, "notes_on_the_results": {"notes": ["Charges from +3 to −3 were calculated, in a supercell of 48 atoms whose images lie 9.5 Å apart. There, at one mean-value k-point, away from Γ, VASP relaxed 27 defect structures with PBEsol, and then, with r²SCAN, the best at each charge that the defect held. A relaxation stops, often at its first step in the second functional, once it is predicted to gain under 4 meV more in the first or 8 meV in the second, and that gain is counted. One that runs out of steps may have up to 50 meV left. The size correction (after Kumagai and Oba) uses a static permittivity of 8.8 to 9.7 by axis. Of two sites it is on the one that is lowest at a charge of +3, by 0.75 eV in PBEsol. Its other charges were started only there, and on another site its levels may differ.", "The band edges are HSE06's, by our DFT code, 2.2 eV apart. Aligned by the mean electrostatic potential, HSE06's valence-band top lies 0.50 eV below r²SCAN's, and its conduction-band bottom 0.24 eV above r²SCAN's, whose gap is 1.51 eV with the supercell's settings. Unless it is said below, a deep level stays put while those edges move, so its depth changes by that edge's shift.", "The defect's levels aren't settled, since at a charge of +1, −2 and −3 the whole cell rearranged. Started from the same rearrangement, the perfect supercell gains nothing that matters in PBEsol, so the rearrangement is the defect's own, and reaches too far for this cell.", "The study goes on without counting those runs of the defect, so none of the numbers below is settled. That leaves no calculated state at a charge of −2 and −3, though one there may be stable. It may lie far lower, so any formation energy below may be far too high, and any charge beyond those that were calculated is a guess. As the Fermi level rises through the gap, the defect's charge goes from +2 to 0. (+2/0) lies 1.06 eV above the valence-band top and 1.18 eV below the conduction-band bottom. It takes more than one electron at once (negative U), and there the charge +1 lies 0.44 eV higher.", "At a charge of +2, with one unpaired electron and 96% of the atoms' spin on one Ce, it has 5 S at 2.80 to 2.97 Å, where Ag had 4 S at 2.55 to 2.64 Å, and lies 0.4 Å off the site, and 2 S atoms have moved 0.6 to 0.7 Å off their sites. At a charge of 0, with one unpaired electron and 96% of the atoms' spin on one Ce, it has 5 S at 2.61 to 3.14 Å and 1 P at 2.93 Å, where Ag had 4 S at 2.55 to 2.64 Å, and lies 1.0 Å off the site, and one S atom has moved 1.3 Å away from the defect's site.", "Formation energy, not settled: 2.09 eV with the Fermi level in mid-gap (−0.03 eV at the valence-band top and 2.09 eV at the conduction-band bottom), under the conditions of growth that favour the defect most, with chemical potentials, counted from the elements at 0 K, of −5.40 eV for Ce and 0.00 eV for Ag, in equilibrium with elemental Ag and solid CeAg₃P₂S₈ (structure by analogy). Where the energy is below zero, the defect would form until it had moved the Fermi level.", "At a charge of +1 the defect can capture a hole from the valence-band top, which frees 1.49 eV. Its luminescence isn't settled, since its levels aren't, so these numbers are only for information. The atoms then move, by 12.3 amu^½ Å in mass-weighted distance, and give 0.36 eV to phonons, so the emission peaks at 1.13 eV. Of that relaxation, 0.15 eV is the correction for the cell's size, mostly for the ions' polarisation beyond it. The motion and its forces are only those within the cell. By the forces that set off that motion, the phonons' mean energy is 32 meV, and so the Huang–Rhys factor is 11. That makes the band 0.25 eV wide at half its height in the cold, and 0.34 eV at 300 K. The two states' parabolas cross 0.88 eV up, which is the classical barrier to capture without light. Any error in HSE06's gap passes into these energies. This capture is at the level (+2/+1), 1.49 eV above the valence-band top and 0.75 eV below the conduction-band bottom. That isn't among the levels above, since the state at a charge of +1 misses being stable by 0.44 eV where it comes nearest. In that state, with two unpaired electrons and 76% of the atoms' spin on one Ce, it has 6 S at 2.78 to 3.28 Å, where Ag had 4 S at 2.55 to 2.64 Å, and lies 0.5 Å off the site, and one Ag atom has moved 0.8 Å towards the defect's site.", "At a charge of +1, 0, −1 and −3 at least one starting structure didn't settle, or rearranged the whole cell, and is left out. Where Ce has a partly filled d or f shell, its levels are less sure, since r²SCAN misplaces such a shell. Spin–orbit coupling is left out, though it is strong in the f shell of Ce.", "These further numbers aren't settled. States at a charge of −2 and −3 aren't counted, since the whole cell rearranged. If they are counted, then by r²SCAN's own states, at +3, +2, +1, 0, −1, −2 and −3, the uncounted state at a charge of −2 misses being stable by 0.01 eV, and the uncounted state at a charge of −3 misses being stable by 0.16 eV."]}, "run_times": {"this_property": ["Our DFT code, r²SCAN single point (16 atoms, 36 k-points): 15 s on 4 vCPUs (AMD EPYC).", "Our DFT code, HSE06 single point (16 atoms, 36 k-points): 75 s on 16 vCPUs (AMD EPYC).", "Our DFT code, r²SCAN single point with band energies (16 atoms, 54 k-points, bands at 4 k-points): 18 s on 4 vCPUs (AMD EPYC).", "Our DFT code, r²SCAN DFPT Γ-point phonons, permittivity and Born charges with their ground state (16 atoms, 48 k-points, further k-points of its own for the field's response): 1.9 min on 16 vCPUs (AMD EPYC).", "pydefect, finite-size charge corrections, 30 runs: 2 to 3 s each on 4 vCPUs, summing to 64 s.", "Its runs, timed or not, include those on the perfect crystal, and any on an element, but not those behind its hull of competing phases."]}}